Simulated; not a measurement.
{"formula": "Ce2TaS6", "space_group": "P2_1/c", "property": "relaxed structure and formation energy", "method": {"name": "r²SCAN", "program": "dft", "known_error": "On compounds other than oxides and halides in our tests, it missed measured formation enthalpies by 0.06 eV per atom and volumes by 1.6% on average. Its competing phases and elements may have used any of our builds. Put on one zero, their energies agreed within 0.13 meV per atom in nine of ten, but about one magnetic run in fifty ended in another state."}, "notes": ["A learned potential took the relaxation's first steps, and DFT finished it. No distortion of lower symmetry was looked for, except any that an order of spins or orbitals brings, so the crystal may be unstable against one.", "The values with spin–orbit coupling rest on a further run, with no atom moved and the spins started along c. All the others leave it out.", "The hull is built from a list of measured and predicted phases of these elements, in the same method. Most of those were relaxed by a learned potential and then loosely by DFT, which in a few left the potential's cell as it was.", "In our tests the cohesive energies of 22 transition metals missed by 0.4 eV per atom on average, and a compound carries its elements' errors in proportion.", "The states at the Fermi level are averaged over about 0.1 eV.", "A label such as S1 counts that element's sites, in the structure's order.", "The formation energy is relative to fcc Ce, bcc Ta and orthorhombic S₈.", "Our list of phases has no other structure of this formula, so none was compared.", "r²SCAN leaves the 4f electron of trivalent Ce at the Fermi level, which can make an insulator a metal. A partly filled 4f shell has several states in r²SCAN, and a calculation can end in one that is up to 0.1 eV per atom above the lowest.", "r²SCAN can give a metal moments that are too large, or that the real one lacks, and can choose the wrong order.", "The moment on Ce is the spin alone, without the orbital moment, which opposes the spin and is usually larger."], "caution": "Some of these results are doubtful; see the notes after them.", "structure": {"cell": {"a": 6.257, "b": 7.313, "c": 10.683, "beta": 124.31}, "sites": [["Ce", "4e", 0.2841, 0.1141, 0.7491], ["Ta", "2a", 0, 0, 0], ["S", "4e", 0.1399, 0.0335, 0.2617], ["S", "4e", 0.211, 0.7006, 0.0587], ["S", "4e", 0.3843, 0.1652, 0.0576]], "relaxed_in": "r²SCAN", "before_relaxation": {"source": "a calculated one from the Alexandria database", "space_group": "P2_1/c", "cell": {"a": 6.257, "b": 7.287, "c": 10.611, "beta": 124.3}, "sites": [["Ce", "4e", 0.2853, 0.1163, 0.7502], ["Ta", "2a", 0, 0, 0], ["S", "4e", 0.1394, 0.0333, 0.2644], ["S", "4e", 0.212, 0.6985, 0.0598], ["S", "4e", 0.3863, 0.1667, 0.0579]]}}, "values": {"formation_energy_eV_per_atom": -1.778, "energy_above_hull_meV_per_atom": 7, "cohesive_energy_eV_per_atom": 5.51, "band_gap_eV": 0.0, "states_at_fermi_level_per_eV_per_atom": 0.72, "unenhanced_sommerfeld_coefficient_mJ_per_K2_per_mol_of_atoms": 1.69, "density_g_per_cm3": 5.38, "volume_Å3_per_atom": 22.43, "magnetic_order": "ferromagnetic", "kind_of_order_is_decided_in_this_method": false, "net_moment_μB_per_formula_unit": 1.0, "formation_energy_with_spin_orbit_eV_per_atom": -1.778, "band_gap_with_spin_orbit_eV": 0.0, "states_at_fermi_level_with_spin_orbit_per_eV_per_atom": 0.73, "dimensions_of_bonding": 3, "is_polar": false, "nearest_neighbours_Å": {"Ta–S": 2.43, "Ce–S": 2.76}, "neighbours": {"Ce": "8 S at 2.76 to 3.05 Å [1 more S at 3.82 Å]", "Ta": "6 S (2 at 2.43, 2 at 2.44 and 2 at 2.45 Å) [TaS₆ octahedron, angles 86 to 94°]", "S1": "1 Ta at 2.43 Å and 2 Ce at 2.76 and 2.81 Å", "S2": "1 Ta at 2.45 Å and 3 Ce (1 at 2.93, 1 at 2.95 and 1 at 3.05 Å)", "S3": "1 Ta at 2.44 Å and 3 Ce (1 at 2.81, 1 at 2.94 and 1 at 3.01 Å)"}, "shortest_distances_of_other_pairs_Å": {"Ce–Ta": 3.59}, "lowest_mixture_of_other_formulas": [{"formula": "Ce3S5", "space_group": "Pnma", "share_of_atoms": 0.593, "formation_energy_eV_per_atom": -2.314, "structure_is_by_analogy": true}, {"formula": "TaS3", "space_group": "C2/m", "share_of_atoms": 0.296, "formation_energy_eV_per_atom": -0.946}, {"formula": "TaS2", "space_group": "P6_3/mmc", "share_of_atoms": 0.111, "formation_energy_eV_per_atom": -1.2, "structure_is_from": "the Materials Project"}], "energy_above_that_mixture_meV_per_atom": 7}, "notes_on_the_results": {"notes": ["Through its 8 S, Ce shares a face with 1 Ta, edges with 4 Ce and 2 Ta, and corners with 6 Ce and 1 Ta. Through its 6 S, Ta shares faces with 2 Ce, edges with 4 Ce, and corners with 2 Ce.", "The relaxed crystal is itself among the listed phases, one from Alexandria.", "The magnetic order is undecided, since the lowest states are too close to rank with confidence."]}, "run_times": {"relaxation_and_ground_state": ["The learned potential PET-MAD, first guess at the structure, which DFT may not use (18 atoms): 12 s on 4 vCPUs (AMD EPYC).", "r²SCAN single point (18 atoms, 24 k-points, spin-polarised): 28 s on 4 vCPUs (Intel Xeon).", "r²SCAN single point, 19 runs: from 6 s (18 atoms, 80 k-points, light settings) to 1.9 min (18 atoms, 240 k-points, spin-polarised) on 16 vCPUs, summing to 13 min.", "r²SCAN relaxation (18 atoms, 96 k-points, spin-polarised, 6 steps): 36 s on 16 vCPUs (AMD EPYC).", "r²SCAN single point with band energies, 2 runs (18 atoms, 240 k-points, spin-polarised): 29 s (bands at 5 k-points) and 56 s (bands at 200 k-points) on 16 vCPUs (AMD EPYC).", "r²SCAN single point with density of states (18 atoms, 54 k-points, 432-point k-mesh for the density of states, spin-polarised): 29 s on 16 vCPUs (AMD EPYC).", "r²SCAN+SOC single point with density of states (18 atoms, 54 k-points, 432-point k-mesh for the density of states): 1.8 min on 16 vCPUs (AMD EPYC).", "Together these used 4.7 vCPU-hours."]}}